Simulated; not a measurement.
{"formula": "BaMn2P2", "space_group": "I4/mmm", "property": "the elastic constants, and the bulk, shear and Young's moduli", "method": {"name": "small strains, starting from the crystal as relaxed in r²SCAN+rVV10", "program": "our DFT code", "run_in": "r²SCAN+rVV10", "as_run": ["Our DFT code strained the relaxed crystal, in r²SCAN+rVV10."], "in_general": "The cell is strained slightly along each independent direction, its atoms are relaxed, and the elastic constants are read from the stresses, in the ground state's own method and magnetic order. The moduli are Hill's means for a dense polycrystal at 0 K. They say how a perfect crystal gives at first, and nothing of when it yields or breaks. Our DFT code, VASP or ABINIT gives the forces and stresses, and our own scripts fit the constants to them. Outside our DFT code they also relax the atoms, and they correct VASP's stress for its cutoff."}, "notes": ["Our DFT code strained the relaxed crystal, in r²SCAN+rVV10."], "structure": {"cell": {"a": 4.015, "c": 12.978}, "sites": [["Ba", "2a", 0, 0, 0], ["Mn", "4d", 0, 0.5, 0.25], ["P", "4e", 0, 0, 0.3551]], "relaxed_in": "r²SCAN+rVV10", "starting_structure": "a measured one from the Crystallography Open Database"}, "values": {"bulk_modulus_in_GPa": 57, "shear_modulus_in_GPa": 39, "Young's_modulus_in_GPa": 95}, "notes_on_the_results": {"notes": ["Elastic constants in GPa (atoms relaxed under strains of about 1%, x along a and y in the plane of a and b): C₁₁ = 129, C₁₂ = 16.7, C₁₃ = 33.2, C₃₃ = 93.7, C₄₄ = 32.3, C₆₆ = 43.8.", "A polycrystal, by Hill's mean: bulk modulus 57.3 GPa, shear modulus 38.6 GPa, Young's modulus 94.5 GPa, Poisson's ratio 0.22."]}, "run_times": {"this_calculation": ["Our DFT code, r²SCAN+rVV10 relaxation in a fixed cell for the elastic constants, 5 runs (5 atoms, 17×17×17 k-mesh, spin-polarised): from 47 s (2 steps) to 15 min (5 steps) on 16 vCPUs, summing to 27 min."]}}